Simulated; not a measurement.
{"formula": "ZnBeSe2", "space_group": "Pmn2_1", "property": "refractive index and optical absorption", "method": {"name": "r²SCAN by independent particles, moved to HSE06's gap, without excitons, local fields, phonons or spin–orbit coupling", "program": "dft", "known_error": "In our tests on 54 crystals with direct gaps over 1.2 eV, it missed the refractive index measured below the gap by 3% on average, while Abbe numbers were about a quarter too high, and absorption near the edge was often only half the measured."}, "notes": ["The onsets share the error of HSE06's gap. In our tests on 150 semiconductors to which it gave 1 to 4 eV, HSE06 missed the measured gap by 0.3 eV on average, and was up to about 1 eV too narrow in ionic ones.", "The remaining notes are on the crystal's structure and ground state.", "The gap in r²SCAN is typically 20 to 30% too narrow, by our tests."], "caution": "Some of these results are doubtful; see the notes after them.", "structure": {"cell": {"a": 3.816, "b": 7.675, "c": 5.412}, "sites": [["Zn", "2a", 0, 0.1361, 0], ["Be", "2a", 0, 0.6157, 0.0029], ["Se", "2a", 0, 0.3917, 0.2704], ["Se", "2a", 0, 0.8602, 0.2243]], "relaxed_in": "r²SCAN", "starting_structure": "a calculated one from the Alexandria database"}, "values": {"refractive_index_at_long_wavelengths": 2.42, "electronic_permittivity": 5.84, "refractive_index_at_589_nm": 2.53, "refractive_index_at_589_nm_by_polarisation": {"along a": 2.51, "along b": 2.55, "along c": 2.52}, "birefringence_at_long_wavelengths": 0.035, "birefringence_at_589_nm": 0.042, "abbe_number": 18, "onset_of_direct_absorption_at_1_per_μm_eV": 3.57, "onset_above_band_gap_eV": 0.2, "onset_of_direct_absorption_at_10_per_μm_eV": 4.36, "direct_absorption_at_589_nm_per_μm": 0, "efficiency_of_an_ideal_solar_cell_0.5_μm_thick_by_direct_absorption_percent": 1.1}, "ground_state": {"method": "r²SCAN", "program": "dft", "energy_above_hull_meV_per_atom": 20, "magnetic_order": "none"}, "notes_on_the_results": {"notes": ["Every transition is moved up by 0.45 eV, which makes the least direct gap 3.37 eV, as in HSE06. That is also its band gap.", "The transition across r²SCAN's least direct gap, at Γ, is forbidden or nearly so: its Kane energy 2|p|²/m is under 0.01 eV. The first transition at that point whose mean Kane energy is 1 eV or more lies 0.05 eV higher.", "Some polarisation reaches 1 per μm at 3.44 eV, and at 3.63 eV all of them do, a spread of 0.19 eV. By axis, it is first reached at 3.44 eV along a, 3.60 eV along b and 3.63 eV along c.", "Up to 10 eV, the mean ε₂, smoothed, has a peak of 15 at 6.8 eV.", "Spin–orbit coupling, which is left out, narrows the band gap by 0.08 eV, and may move the onsets by as much."]}, "run_times": {"this_property": ["HSE06 single point with band energies (8 atoms, 72 k-points, bands at 2 k-points): 21 s on 16 vCPUs (AMD EPYC).", "r²SCAN single point with independent-particle optics, 2 runs (8 atoms, 108 k-points): 17 s (1 k-point for the optics, 16 empty bands) and 1.8 min (32 empty bands) on 4 vCPUs (AMD EPYC).", "Together these used 14 vCPU-minutes."]}}